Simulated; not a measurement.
{"formula": "La2Bi2Ti3O12", "space_group": "I4/mmm", "property": "electric field gradients and quadrupole couplings", "method": {"name": "r²SCAN", "program": "dft", "known_error": "In our tests on 74 crystals, 83 quadrupole couplings of various elements lay typically 10% from the measured ones, and within 25% four times in five, though small ones can be far off."}, "notes": ["The gradients are for atoms at rest. Vzz is the tensor's principal value of largest size. A coupling is the size of eQVzz/h, for the isotope's tabulated quadrupole moment Q (Stone, IAEA, INDC(NDS)-0833, 2021, and for Bi arXiv:2503.19488). A site's number counts its element's sites in the structure's order. The gradients are calculated with harder PAW data than usual, which can change the gradients at elements other than Bi by about a tenth.", "Spin–orbit coupling is left out, which can move the gradients at and beside Bi. In our tests it moved some heavy elements' by next to nothing, and Bi's in Bi₂Se₃ by over half."], "values": {"sites": {"La": {"Vzz_1e21_V_per_m2": 2.15, "asymmetry": 0.0, "isotope": "139La", "quadrupole_coupling_size_MHz": 10.7, "highest_NQR_line_MHz": 2.3}, "Bi": {"Vzz_1e21_V_per_m2": -25.3, "asymmetry": 0.0, "Vzz_axis": "along c", "isotope": "209Bi", "quadrupole_coupling_size_MHz": 258, "highest_NQR_line_MHz": 43.0}, "Ti1": {"Vzz_1e21_V_per_m2": -0.137, "asymmetry": 0.0, "isotope": "49Ti", "quadrupole_coupling_size_MHz": 0.818, "highest_NQR_line_MHz": 0.175}, "Ti2": {"Vzz_1e21_V_per_m2": -0.21, "asymmetry": 0.0, "isotope": "49Ti", "quadrupole_coupling_size_MHz": 1.23, "highest_NQR_line_MHz": 0.264}, "O1": {"Vzz_1e21_V_per_m2": 0.38, "asymmetry": 0.46, "isotope": "17O", "quadrupole_coupling_size_MHz": 0.232, "highest_NQR_line_MHz": 0.067}, "O2": {"Vzz_1e21_V_per_m2": -0.028, "asymmetry": 0.0, "isotope": "17O", "quadrupole_coupling_size_MHz": 0.018, "highest_NQR_line_MHz": 0.005}, "O3": {"Vzz_1e21_V_per_m2": -0.38, "asymmetry": 0.0, "isotope": "17O", "quadrupole_coupling_size_MHz": 0.237, "highest_NQR_line_MHz": 0.071}, "O4": {"Vzz_1e21_V_per_m2": -3.18, "asymmetry": 0.0, "isotope": "17O", "quadrupole_coupling_size_MHz": 1.97, "highest_NQR_line_MHz": 0.59}, "O5": {"Vzz_1e21_V_per_m2": 2.04, "asymmetry": 0.25, "isotope": "17O", "quadrupole_coupling_size_MHz": 1.26, "highest_NQR_line_MHz": 0.375}}}, "structure": {"cell": {"a": 3.824, "c": 32.897}, "sites": [["La", "4e", 0, 0, 0.4342], ["Bi", "4e", 0, 0, 0.2883], ["Ti", "2a", 0, 0, 0], ["Ti", "4e", 0, 0, 0.1293], ["O", "4c", 0, 0.5, 0], ["O", "4d", 0, 0.5, 0.25], ["O", "4e", 0, 0, 0.0588], ["O", "4e", 0, 0, 0.183], ["O", "8g", 0, 0.5, 0.1164]], "relaxed_in": "r²SCAN", "starting_structure": "a calculated one from the Materials Project"}, "ground_state": {"method": "r²SCAN", "program": "dft", "energy_above_hull_meV_per_atom": 2, "magnetic_order": "none"}, "notes_on_the_results": {"notes": ["By Löwdin's projections, Bi's p orbital along the axis of Vzz holds 0.60 electrons, and the two across it 0.51 each on average. These counts move charge from anions to cations, so they compare only between sites with like neighbours, and to about 0.03 electron. In our tests an imbalance of under 0.2 electron followed the gradient poorly.", "The remaining notes are on the crystal's structure and ground state.", "Without spin–orbit coupling, a wide gap in r²SCAN of an oxide of Bi is typically within about 10% of the measured edge of absorption."]}, "run_times": {"this_property": ["r²SCAN single point with electric field gradients (19 atoms, 200 k-points, 800 eV cutoff): 47 s on 4 vCPUs (AMD EPYC).", "r²SCAN single point (19 atoms, 200 k-points): 32 s on 4 vCPUs (AMD EPYC).", "Together these used 5.3 vCPU-minutes."]}}